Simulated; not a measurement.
{"formula": "Ca2CuBe2P3", "space_group": "P6_3/mmc", "property": "band gap", "method": {"name": "HSE06, without phonons or spin–orbit coupling, but for the values that name the coupling", "program": "dft", "known_error": "In our tests on 80 compounds of Cu or Ag, HSE06 missed the measured gap by 0.35 eV on average, and was usually too narrow."}, "notes": ["The change that spin–orbit coupling makes to the gap is from HSE06 made self-consistent with it."], "caution": "The crystal's structure or ground state is in some doubt; see the notes after the results.", "structure": {"cell": {"a": 3.869, "c": 21.077}, "sites": [["Ca", "4e", 0, 0, 0.1543], ["Cu", "2c", "1/3", "2/3", 0.25], ["Be", "4f", "1/3", "2/3", 0.5381], ["P", "2d", "1/3", "2/3", 0.75], ["P", "4f", "1/3", "2/3", 0.067]], "relaxed_in": "r²SCAN", "starting_structure": "a calculated one, made by putting other elements into a structure from the Materials Project or the Crystallography Open Database and relaxing it with the learned potential PET-OMat"}, "values": {"band_gap_eV": 0.37, "gap_type": "indirect", "valence_top_at": "Γ", "conduction_bottom_at": "M", "least_direct_gap_eV": 1.43, "least_direct_gap_at": "Γ", "band_gap_with_spin_orbit_eV": 0.36, "least_direct_gap_with_spin_orbit_eV": 1.42}, "ground_state": {"method": "r²SCAN", "program": "dft", "energy_above_hull_meV_per_atom": 25, "band_gap_eV": 0.0, "magnetic_order": "none"}, "notes_on_the_results": {"notes": ["The remaining notes are on the crystal's structure and ground state.", "The ground state's bands, in r²SCAN, touch or overlap only slightly, and that functional can close a real gap."]}, "run_times": {"this_property": ["HSE06 single point with band energies, 2 runs (16 atoms): 28 s (98 k-points, bands at 4 k-points) and 29 s (36 k-points, bands at 3 k-points) on 16 vCPUs (Intel Xeon).", "r²SCAN+SOC single point with band energies (16 atoms, 162 k-points, with a search for the band edges over many further k-points): 21 s on 16 vCPUs (Intel Xeon).", "HSE06+SOC single point (16 atoms, 36 k-points): 61 s on 16 vCPUs (Intel Xeon).", "Together these used 37 vCPU-minutes."]}}